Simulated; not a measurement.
{"material": "amorphous SiO₂/largely crystalline HfO₂ with an oxide layer of 50% Ba and 50% Th", "family": "dipole layers between amorphous silica and largely crystalline hafnia", "design": {"dopant": "Ba", "codopant": "Th", "share": 50}, "added_cations_1e14_per_cm2": {"Ba": 3.63, "Th": 3.63}, "method": "Learned potentials made this structure. NEP89 quenched the two films, and PET-MAD relaxed them, and then, with every mass set to 25 u, melted the middle of the stack at 5000 K, held it at 3200 K for 4.5 ps, cooled it to 1400 K in 9 ps and then to 100 K, and relaxed it. r²SCAN at 500 eV (PAW, Γ point, dipole correction) then relaxed it for up to 12 steps, towards 0.12 eV/Å. Atoms tagged 0 stayed where the potentials put them, and those tagged 2 moved as one body. The undoped stacks' and crystalline oxides' values were calculated beforehand in the DFT code, with the same PAW files. A threshold shift is the vacuum step of a blank, which is the same stack with a layer of HfO₂, less this stack's.", "check_against_measurements": "This method missed its check: for six elements, differences between mean shifts were 0.32 V off, where 0.25 was allowed and predicting no change gives 0.44. That supports a large change's direction, and not its size. The other quantities are unchecked. No measured shift was compared for Ba. No measured shift was compared for Th.", "limits": "There is no silicon channel, gate metal or fixed charge, and the layer was put at the interface by hand. The potentials have no explicit long-range electrostatics. PET-MAD's energies favour large dipoles more than r²SCAN's do, so it probably exaggerates differences between layers. The slab's free faces can set its gap. The melt's height is fixed by an assumed volume for each oxide, which the added thickness mostly repeats.", "note": "This is one small glass. Its step scatters from glass to glass by 0.6 to 1.2 V, depending on the layer, so only the mean of many is a prediction. A state's shares are as the DFT code divides it among the atoms, and another division would give other shares.", "zero_of_the_shifts": "The blank only adds HfO₂ to HfO₂, which should shift nothing, yet its vacuum step lies 0.26 ± 0.05 V from that of the stack with no layer, for an unknown cause. So the zero of these shifts is unsure by about that much, and those from the blank were mostly more negative than the measured ones.", "threshold_shift_of_all_cells_V": {"mean": -1.018, "standard_error": 0.074, "cells": 128, "mean_from_the_stack_with_no_layer": -0.753}, "r2SCAN": {"vacuum_step_hafnia_less_silica_eV": -0.682, "slab_gap_eV": 4.213, "highest_filled_state_shares": {"O": 0.81, "Si": 0.0, "Hf": 0.02, "Th": 0.12, "Ba": 0.05}, "lowest_empty_state_shares": {"O": 0.41, "Si": 0.0, "Hf": 0.58, "Th": 0.01, "Ba": 0.01}, "threshold_shift_V": -0.732, "largest_force_left_eV_per_angstrom": 0.186, "dopants": {"Ba": {"effective_coordination_number": 6.06, "oxygen_bond_angstrom": 2.713, "share_of_its_oxygens_on_Si": 0.58, "share_of_its_oxygens_on_Hf": 0.32}, "Th": {"effective_coordination_number": 5.74, "oxygen_bond_angstrom": 2.337, "share_of_its_oxygens_on_Si": 0.45, "share_of_its_oxygens_on_Hf": 0.45}}, "Si_O_Si_bridges": 42, "oxygens_on_one_Si": 12, "O_O_bonds": 0}, "structure_from_the_learned_potentials": {"cell_angstrom": [10.5, 10.5, 29.0], "elements": "O O O O O Si Si O Si Si Si O Si Si O O O Si O Si Si O O Si Si Si O O O O O Si O O O O O O O O Si O O O Si O O O O O O O O Si O O O Si Si O Si Si Si O Si O Si O O O O O Hf O O O Hf O Hf O O O O O O O Hf O O O Hf Hf O O O O Hf O O O O O O Hf Hf O Hf O Hf O O Hf O O Hf Hf O O Hf O Hf O Hf O Hf O Hf O O Hf O Hf O O Hf O O O O O O O Hf Hf O Th O Th O O O O Ba O Ba Th Ba O O O Ba O Th O", "tags": "10101100000011110010110100110001001100111010000101011100101101001011011021122222121211221221222121211111111222211122211221121112221212122121121111111111111111111111", "positions_angstrom": [[9.977, 7.466, 10.551], [6.463, 9.793, 5.041], [8.33, 6.223, 12.104], [7.145, 3.904, 5.422], [4.291, 7.398, 10.474], [9.377, 0.786, 8.83], [5.062, 9.721, 5.879], [4.737, 3.018, 5.965], [2.286, 0.317, 5.958], [1.471, 7.931, 7.227], [6.609, 5.971, 8.314], [3.157, 4.156, 7.695], [2.127, 7.256, 16.432], [9.573, 5.943, 11.077], [1.284, 8.138, 8.811], [9.671, 9.22, 16.485], [5.326, 6.929, 7.939], [5.747, 4.28, 6.156], [2.802, 6.593, 12.531], [3.699, 2.698, 7.155], [0.43, 8.702, 10.052], [2.481, 5.513, 9.975], [3.79, 0.089, 5.322], [3.479, 6.134, 11.142], [8.681, 3.822, 5.99], [6.807, 9.943, 8.308], [10.038, 10.023, 9.624], [3.262, 0.507, 10.52], [4.597, 8.189, 5.769], [6.177, 4.528, 7.707], [0.676, 4.201, 8.334], [3.845, 1.941, 9.97], [8.748, 3.639, 7.609], [8.982, 10.395, 5.102], [6.435, 6.587, 13.976], [6.7, 6.362, 9.878], [1.889, 9.407, 6.67], [8.011, 6.479, 7.593], [9.761, 2.228, 9.548], [7.734, 0.669, 8.865], [2.179, 4.269, 8.98], [4.516, 2.015, 8.374], [4.61, 5.044, 11.565], [9.978, 0.842, 7.318], [9.97, 1.032, 5.702], [5.452, 10.163, 7.418], [8.366, 7.775, 5.279], [2.485, 2.918, 9.881], [2.732, 6.909, 6.975], [1.466, 9.122, 11.224], [0.962, 0.732, 5.094], [1.739, 0.683, 12.838], [4.733, 2.526, 11.208], [2.56, 10.211, 11.847], [9.45, 2.54, 5.343], [2.49, 1.681, 6.832], [6.349, 8.023, 11.906], [7.912, 9.303, 5.62], [5.882, 7.709, 10.379], [6.346, 9.019, 9.548], [9.066, 6.73, 6.334], [7.426, 7.3, 12.896], [4.341, 6.862, 6.63], [4.889, 5.607, 5.725], [4.851, 3.672, 12.454], [9.337, 5.275, 5.652], [9.709, 3.737, 8.887], [6.646, 3.953, 18.114], [0.046, 7.358, 6.664], [0.206, 5.303, 11.982], [9.162, 4.866, 9.909], [7.828, 9.237, 7.254], [9.629, 9.37, 22.419], [1.593, 5.932, 19.687], [1.644, 2.461, 15.387], [0.242, 0.62, 22.14], [6.96, 7.619, 23.51], [5.809, 2.37, 23.949], [4.37, 2.368, 22.43], [3.001, 9.361, 23.892], [6.565, 0.588, 18.228], [0.557, 5.87, 23.955], [8.683, 5.988, 15.46], [5.81, 5.873, 23.949], [6.129, 6.016, 16.538], [6.829, 9.404, 20.209], [6.961, 4.12, 23.515], [3.0, 5.864, 23.903], [1.572, 9.32, 19.934], [0.242, 4.118, 22.143], [9.626, 2.37, 22.422], [2.801, 7.65, 19.792], [2.964, 0.618, 21.944], [5.49, 4.118, 22.134], [3.001, 2.36, 23.908], [4.092, 9.386, 20.319], [9.628, 5.87, 22.418], [8.6, 2.736, 15.206], [0.557, 2.367, 23.959], [9.373, 2.39, 20.303], [4.735, 2.579, 16.441], [4.119, 2.423, 20.112], [2.174, 8.322, 15.2], [5.384, 2.306, 18.423], [0.097, 5.704, 18.37], [9.364, 9.375, 20.122], [0.024, 9.444, 18.321], [5.491, 7.616, 22.124], [4.372, 5.866, 22.429], [2.967, 7.606, 21.944], [8.248, 2.374, 23.887], [8.113, 7.619, 19.826], [1.49, 3.878, 18.099], [4.065, 5.839, 20.308], [1.709, 7.615, 23.529], [1.708, 4.115, 23.535], [8.217, 4.12, 21.93], [1.59, 2.334, 20.133], [5.468, 5.882, 18.384], [8.217, 0.624, 21.93], [6.958, 0.62, 23.513], [9.372, 5.801, 20.259], [2.674, 0.552, 19.772], [8.248, 9.37, 23.88], [2.792, 4.138, 19.824], [6.845, 2.362, 20.034], [7.952, 0.646, 19.81], [2.965, 4.108, 21.951], [0.558, 9.368, 23.956], [4.374, 9.366, 22.421], [4.059, 0.47, 18.282], [1.71, 0.616, 23.531], [9.559, 7.449, 18.358], [0.245, 7.62, 22.135], [7.96, 4.089, 19.777], [5.81, 9.37, 23.943], [8.249, 5.874, 23.882], [1.306, 0.663, 18.128], [8.219, 7.618, 21.928], [3.439, 6.333, 16.027], [6.878, 5.899, 19.831], [5.488, 0.62, 22.128], [0.171, 2.326, 18.723], [5.44, 9.415, 18.759], [3.641, 3.549, 13.565], [7.215, 4.242, 15.289], [3.675, 9.475, 12.789], [2.941, 3.963, 16.093], [0.965, 6.07, 16.454], [6.876, 7.966, 18.178], [8.343, 8.342, 13.723], [5.437, 8.89, 15.421], [3.616, 0.527, 15.158], [1.793, 8.014, 17.844], [1.348, 3.126, 12.524], [4.301, 7.654, 14.046], [0.194, 7.064, 13.865], [6.227, 3.657, 13.26], [9.342, 0.761, 18.307], [9.428, 4.043, 18.296], [10.088, 0.83, 15.097], [4.064, 4.338, 18.239], [7.624, 7.84, 15.986], [4.334, 7.644, 18.441]]}, "structure_after_r2SCAN": {"cell_angstrom": [10.5, 10.5, 29.0], "elements": "O O O O O Si Si O Si Si Si O Si Si O O O Si O Si Si O O Si Si Si O O O O O Si O O O O O O O O Si O O O Si O O O O O O O O Si O O O Si Si O Si Si Si O Si O Si O O O O O Hf O O O Hf O Hf O O O O O O O Hf O O O Hf Hf O O O O Hf O O O O O O Hf Hf O Hf O Hf O O Hf O O Hf Hf O O Hf O Hf O Hf O Hf O Hf O O Hf O Hf O O Hf O O O O O O O Hf Hf O Th O Th O O O O Ba O Ba Th Ba O O O Ba O Th O", "tags": "10101100000011110010110100110001001100111010000101011100101101001011011021122222121211221221222121211111111222211122211221121112221212122121121111111111111111111111", "positions_angstrom": [[9.943, 7.499, 10.418], [6.463, 9.793, 5.041], [8.411, 6.212, 11.953], [7.145, 3.904, 5.422], [4.315, 7.403, 10.428], [9.378, 0.797, 8.829], [5.062, 9.721, 5.879], [4.737, 3.018, 5.965], [2.286, 0.317, 5.958], [1.471, 7.931, 7.227], [6.609, 5.971, 8.314], [3.157, 4.156, 7.695], [2.334, 6.97, 16.005], [9.627, 5.952, 10.914], [1.318, 8.173, 8.795], [10.061, 8.886, 15.916], [5.326, 6.929, 7.939], [5.747, 4.28, 6.156], [2.962, 6.59, 12.495], [3.699, 2.698, 7.155], [0.434, 8.722, 10.005], [2.492, 5.579, 9.881], [3.79, 0.089, 5.322], [3.511, 6.112, 11.064], [8.681, 3.822, 5.99], [6.807, 9.943, 8.308], [10.062, 10.057, 9.629], [3.181, 0.47, 10.427], [4.597, 8.189, 5.769], [6.177, 4.528, 7.707], [0.676, 4.201, 8.334], [3.799, 1.907, 9.932], [8.748, 3.639, 7.609], [8.982, 10.395, 5.102], [6.696, 6.719, 13.814], [6.714, 6.368, 9.865], [1.889, 9.407, 6.67], [8.011, 6.479, 7.593], [9.762, 2.232, 9.552], [7.739, 0.669, 8.859], [2.182, 4.273, 8.984], [4.516, 2.015, 8.374], [4.611, 4.955, 11.338], [9.978, 0.842, 7.318], [9.97, 1.032, 5.702], [5.452, 10.163, 7.418], [8.366, 7.775, 5.279], [2.477, 2.929, 9.883], [2.732, 6.909, 6.975], [1.464, 9.036, 11.214], [0.962, 0.732, 5.094], [1.64, 0.588, 12.746], [4.776, 2.414, 11.12], [2.557, 10.186, 11.78], [9.45, 2.54, 5.343], [2.49, 1.681, 6.832], [6.42, 8.094, 11.81], [7.912, 9.303, 5.62], [5.886, 7.715, 10.323], [6.344, 9.022, 9.514], [9.066, 6.73, 6.334], [7.615, 7.403, 12.678], [4.341, 6.862, 6.63], [4.889, 5.607, 5.725], [4.731, 3.61, 12.283], [9.337, 5.275, 5.652], [9.719, 3.726, 8.865], [6.951, 3.562, 17.445], [0.046, 7.358, 6.664], [0.34, 5.322, 11.704], [9.11, 4.872, 9.815], [7.828, 9.237, 7.254], [9.881, 9.096, 21.812], [1.814, 5.673, 19.217], [1.546, 2.289, 15.313], [0.494, 0.346, 21.533], [7.213, 7.345, 22.903], [6.061, 2.096, 23.342], [4.622, 2.094, 21.823], [3.253, 9.087, 23.285], [6.803, 0.359, 17.567], [0.809, 5.596, 23.348], [8.989, 5.747, 15.034], [6.062, 5.599, 23.342], [6.417, 5.701, 16.054], [7.062, 9.156, 19.481], [7.214, 3.846, 22.908], [3.252, 5.59, 23.296], [1.791, 9.072, 19.408], [0.495, 3.844, 21.536], [9.878, 2.096, 21.815], [3.022, 7.391, 19.263], [3.216, 0.344, 21.337], [5.742, 3.844, 21.526], [3.253, 2.086, 23.301], [4.346, 9.124, 19.682], [9.88, 5.596, 21.811], [8.961, 2.68, 14.149], [0.81, 2.093, 23.352], [9.65, 2.121, 19.639], [4.802, 2.284, 15.922], [4.355, 2.145, 19.544], [2.421, 8.186, 14.935], [5.589, 2.034, 17.826], [0.332, 5.453, 17.856], [9.598, 9.081, 19.546], [0.276, 9.176, 17.81], [5.743, 7.342, 21.517], [4.624, 5.592, 21.822], [3.219, 7.332, 21.337], [8.5, 2.1, 23.28], [8.288, 7.333, 19.272], [1.711, 3.741, 17.617], [4.318, 5.578, 19.732], [1.962, 7.341, 22.922], [1.96, 3.841, 22.928], [8.469, 3.846, 21.323], [1.826, 2.051, 19.469], [5.674, 5.66, 17.868], [8.469, 0.35, 21.323], [7.21, 0.346, 22.906], [9.631, 5.522, 19.646], [2.92, 0.279, 19.214], [8.5, 9.096, 23.273], [3.028, 3.886, 19.256], [7.076, 2.076, 19.461], [8.164, 0.37, 19.181], [3.217, 3.834, 21.344], [0.81, 9.094, 23.349], [4.626, 9.092, 21.814], [4.259, 0.228, 17.694], [1.962, 0.342, 22.924], [9.628, 7.166, 17.718], [0.497, 7.346, 21.528], [8.219, 3.757, 19.149], [6.062, 9.096, 23.336], [8.501, 5.6, 23.275], [1.571, 0.322, 17.531], [8.471, 7.344, 21.32], [3.696, 6.147, 15.61], [7.122, 5.53, 19.273], [5.74, 0.346, 21.521], [0.452, 2.065, 18.012], [5.621, 9.146, 17.956], [3.401, 3.494, 13.228], [7.51, 4.012, 14.918], [3.721, 9.491, 12.679], [3.119, 3.77, 15.58], [1.208, 5.787, 15.862], [6.986, 7.53, 17.713], [8.583, 8.455, 13.416], [5.582, 8.772, 15.616], [3.271, 0.27, 15.178], [1.878, 7.623, 17.428], [0.809, 3.023, 12.641], [4.573, 7.693, 13.917], [0.509, 7.213, 13.441], [6.03, 3.674, 13.202], [9.577, 0.465, 17.66], [9.665, 3.789, 17.63], [9.942, 0.457, 14.51], [4.32, 4.075, 17.69], [8.036, 7.542, 15.708], [4.468, 7.348, 17.866]]}, "run_times": ["melt and quench of 2 cells with the learned potential PET-MAD, 64 runs (164 atoms): 2,105 to 6,146 s each on 4 vCPUs (AMD EPYC, Intel Xeon).", "r²SCAN relaxation, 128 runs (164 atoms): 163 to 2,644 s each on 16 vCPUs (AMD EPYC, Intel Xeon).", "HSE06 single point, 4 runs (164 atoms): 470 to 730 s each on 16 vCPUs (AMD EPYC, Intel Xeon)."]}